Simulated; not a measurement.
{"formula": "Hf4In5Al2", "space_group": "P2/m", "property": "optical response and colour of a metal", "method": {"name": "r²SCAN", "program": "dft", "known_error": "In our tests on 21 metals, its reflectance near 633 nm missed the measured one by 4 percentage points in the median, but by 19 to 28 in copper, TiN and AuAl₂, and in an earlier test by 38 in VN."}, "notes": ["The spectrum is that of independent particles, without local fields or spin–orbit coupling. The free electrons' damping isn't calculated, but taken as 0.1 eV. The transitions between bands are smeared by 0.1 eV, and their lifetimes, which would smooth peaks and dips, are left out.", "A reflectance is a flat surface's at normal incidence, and the colour is that of its mirror reflection in daylight. They and ε are means over polarisations. The film is free-standing and has that mean ε, and the sunlight is AM1.5G. The sphere is far smaller than the wavelength, and a value for a range is a mean over photon energy.", "The lowest plasmon is taken as the first energy at which ε₁ rises through zero with an ε₂ under 2, or under 5 if that zero is sharp. The strongest peak of energy loss can lie far higher. Over 8 eV ε₁ often grazes zero, so the plasmon can be many eV wide, and another zero could have counted. Its energy hasn't been tested against measurement."], "structure": {"cell": {"a": 7.576, "b": 3.129, "c": 9.644, "beta": 94.43}, "sites": [["Hf", "2m", 0.2379, 0, 0.5561], ["Hf", "2m", 0.3264, 0, 0.1241], ["In", "1b", 0, 0.5, 0], ["In", "2n", 0.0609, 0.5, 0.3088], ["In", "2n", 0.3223, 0.5, 0.8425], ["Al", "2n", 0.4391, 0.5, 0.3686]], "relaxed_in": "r²SCAN", "starting_structure": "a calculated one from the Alexandria database"}, "values": {"unscreened_plasma_energy_of_free_electrons_eV": 2.88, "least_unscreened_plasma_energy_over_polarisations_eV": 1.85, "polarisation_of_plasmon_and_onset": "in the direction in which the crystal conducts best", "lowest_plasmon_eV": 14.42, "interband_onset_eV": null, "reflectance_percent": {"450 nm": 52, "550 nm": 55, "633 nm": 55, "650 nm": 55}, "permittivity_at_633_nm": {"ε1": 6.0, "ε2": 26}, "interband_ε2": {"0.5 eV": 38, "0.75 eV": 32, "1 eV": 38, "1.25 eV": 36, "1.5 eV": 29, "2 eV": 26, "3 eV": 19, "5 eV": 11}, "colour_CIELAB": {"L*": 79, "a*": 0, "b*": 2, "C*": 2}, "sunlight_absorbed_by_an_opaque_piece_percent": 44, "daylight_through_a_10_nm_film_percent": 18, "width_of_hyperbolic_range_eV": 0.0, "absorption_of_a_small_sphere_in_water_um2_per_um3": {"400 to 700 nm": 11, "700 to 1350 nm": 4.0}, "mean_interband_ε2_from_800_to_2500_nm": 34}, "ground_state": {"method": "r²SCAN", "program": "dft", "energy_above_hull_meV_per_atom": 45, "magnetic_order": "none"}, "notes_on_the_results": {"notes": ["The free electrons' plasma energy is 2.88 eV (3.8 along b, 2.7 at 25° from a and 1.8 at 21° from c). The plasmon is given for light polarised in the direction in which the crystal conducts best. That polarisation's ε₁ first rises through zero at 0.59 eV, but with an ε₂ of 40 that is too damped to count as a plasmon. The lowest zero that is sharp, or has little loss, is the plasmon at 14.42 eV.", "Up to 8 eV, the mean ε₂ of the transitions between bands has a local peak of 39 at 1.1 eV. For light polarised in the direction in which the crystal conducts best, the ε₂ of the transitions between bands is already over 1 at 0.3 eV, the lowest energy that is looked at, so no onset is given. A clear window, in which it stays under 1 just above the plasmon, is looked for only where the plasmon lies under 5 eV.", "At 633 nm, depending on the polarisation, the reflectance runs from 53 to 57%, a contrast of 4 points.", "The absorption of a small sphere of it in water has no strong, clear peak between 0.5 and 5 eV, but rises to 49 μm² per μm³ by 5 eV. The sphere's plasmon needs ε₁ near −3.5 and a small ε₂.", "From 2.99 eV to 3.66 eV, ε₁ is negative for one polarisation and positive for another, and that is the widest of several such stretches. But to count as hyperbolic it has to be larger in size than ε₂ in both, and no such range is 0.05 eV wide. Within that stretch it comes nearest at 3.24 eV, where ε is −1.8 + 20i along b and 1.5 + 17i at 25° from c."]}, "run_times": {"this_property": ["r²SCAN single point with independent-particle optics (11 atoms, 280 k-points, 140-point k-mesh for the optics, 175 bands, k·p interpolation between the k-points): 59 s on 16 vCPUs (Intel Xeon)."]}}